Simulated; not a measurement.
{"formula": "Ag15In4Sn", "space_group": "P4/mmm", "property": "Bader charges", "method": {"name": "r²SCAN, with Bader's analysis of the density", "program": "our DFT code", "known_error": "In our tests on over 100 crystals, our DFT code's and VASP's mean charges of an element differed by 0.01 e in the median, and by about 0.3 e at most, in perchlorates, where our DFT code's match a calculation with all the electrons."}, "notes": ["A Bader charge is not an oxidation state: in a salt it's usually smaller, and in an alloy it also counts how the atoms share the space.", "Our own script averages the atoms' charges, and gives any maximum of the density on a bond between two like atoms of a non-metal or metalloid to those atoms.", "Electrons between the atoms, as in an electride, count as an atom's unless the density has a maximum there.", "The values leave out spin–orbit coupling.", "The remaining notes are on the crystal's structure and ground state.", "r²SCAN puts grey tin, the reference for Sn, about 0.1 eV per atom too far below white tin, the metal (against the real difference in Mehl et al., arXiv:2010.07168). So a metal's formation energy can be about 0.1 eV too high for each Sn atom, as our fit to measured intermetallics also finds, with a wide scatter. That changes its energy above the hull only where elemental Sn is a competing phase."], "values": {"mean_charges_e": {"Ag": -0.13, "In": 0.44, "Sn": 0.25}, "mean_basin_volumes_Å3": {"Ag": 18.3, "In": 18.4, "Sn": 20.6}}, "structure": {"cell": {"a": 4.191, "c": 21.002}, "sites": [["Ag", "1a", 0, 0, 0], ["Ag", "2e", 0, 0.5, 0.5], ["Ag", "2g", 0, 0, 0.2011], ["Ag", "2g", 0, 0, 0.4004], ["Ag", "4i", 0, 0.5, 0.1015], ["Ag", "4i", 0, 0.5, 0.3009], ["In", "2h", 0.5, 0.5, 0.201], ["In", "2h", 0.5, 0.5, 0.4005], ["Sn", "1c", 0.5, 0.5, 0]], "relaxed_in": "r²SCAN", "starting_structure": "a calculated one from the Alexandria database"}, "ground_state": {"method": "r²SCAN", "program": "our DFT code", "energy_above_hull_meV_per_atom": 20, "magnetic_order": "none"}, "run_times": {"this_property": ["Our DFT code, r²SCAN single point with Bader charges (20 atoms, 576 k-points): 46 s on 16 vCPUs (Intel Xeon)."]}}